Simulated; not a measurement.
{"formula": "SrZnAsCl", "space_group": "R-3m", "property": "electric field gradients and quadrupole couplings", "method": {"name": "r²SCAN+rVV10", "program": "dft", "known_error": "In our tests on 74 crystals, 83 quadrupole couplings of various elements lay typically 10% from the measured ones, and within 25% four times in five, though small ones can be far off."}, "notes": ["The gradients are for atoms at rest. Vzz is the tensor's principal value of largest size. A coupling is the size of eQVzz/h, for the isotope's tabulated quadrupole moment Q (Stone, IAEA, INDC(NDS)-0833, 2021)."], "caution": "The crystal's structure or ground state is in some doubt; see the notes after the results.", "structure": {"cell": {"a": 4.254, "c": 38.349}, "sites": [["Sr", "6c", 0, 0, 0.094], ["Zn", "6c", 0, 0, 0.3092], ["As", "6c", 0, 0, 0.3762], ["Cl", "6c", 0, 0, 0.2013]], "relaxed_in": "r²SCAN+rVV10", "starting_structure": "a calculated one from the Alexandria database"}, "values": {"sites": {"Sr": {"Vzz_1e21_V_per_m2": 1.1, "asymmetry": 0.0, "isotope": "87Sr", "quadrupole_coupling_size_MHz": 8.12, "highest_NQR_line_MHz": 1.35}, "Zn": {"Vzz_1e21_V_per_m2": 0.018, "asymmetry": 0.0, "isotope": "67Zn", "quadrupole_coupling_size_MHz": 0.053, "highest_NQR_line_MHz": 0.016}, "As": {"Vzz_1e21_V_per_m2": -4.46, "asymmetry": 0.0, "isotope": "75As", "quadrupole_coupling_size_MHz": 33.5, "highest_NQR_line_MHz": 16.8}, "Cl": {"Vzz_1e21_V_per_m2": -0.74, "asymmetry": 0.0, "Vzz_axis": "along c", "isotope": "35Cl", "quadrupole_coupling_size_MHz": 1.47, "highest_NQR_line_MHz": 0.734}}}, "ground_state": {"method": "r²SCAN+rVV10", "program": "dft", "energy_above_hull_meV_per_atom": 50, "magnetic_order": "none"}, "notes_on_the_results": {"notes": ["By Löwdin's projections, Cl's p orbital along the axis of Vzz holds 1.83 electrons, and the two across it 1.81 each on average. These counts move charge from anions to cations, so they compare only between sites with like neighbours, and to about 0.03 electron. In our tests an imbalance of under 0.2 electron followed the gradient poorly.", "The remaining notes are on the crystal's structure and ground state.", "At its size, the gap in r²SCAN+rVV10 is typically 20 to 40% too narrow, by our tests, and can be under half the real one."]}, "run_times": {"this_property": ["r²SCAN+rVV10 single point with electric field gradients (8 atoms, 196 k-points): 11 s on 4 vCPUs (Intel Xeon).", "r²SCAN+rVV10 single point (8 atoms, 196 k-points): 23 s on 4 vCPUs (Intel Xeon).", "Together these used 2.3 vCPU-minutes."]}}